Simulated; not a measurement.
{"material": "amorphous SiO₂/largely crystalline HfO₂ with an oxide layer of 75% Sc and 25% Gd", "family": "dipole layers between amorphous silica and largely crystalline hafnia", "design": {"dopant": "Sc", "codopant": "Gd", "share": 25}, "added_cations_1e14_per_cm2": {"Gd": 1.81, "Sc": 5.44}, "method": "Learned potentials made this structure. NEP89 quenched the two films, and PET-MAD relaxed them, and then, with every mass set to 25 u, melted the middle of the stack at 5000 K, held it at 3200 K for 4.5 ps, cooled it to 1400 K in 9 ps and then to 100 K, and relaxed it. r²SCAN in VASP at 420 eV (PAW, Γ point, dipole correction) then relaxed it for up to 12 steps, towards 0.12 eV/Å. Atoms tagged 0 stayed where the potentials put them, and those tagged 2 moved as one body. A threshold shift is the vacuum step of a blank, which is the same stack with a layer of HfO₂, less this stack's. The learned potential is poor for open 4f shells, so it melted Y in place of Gd, and only the DFT relaxation tells the two apart. There Gd is trivalent, with its 4f electrons held in the core, so their levels are left out of the gap. Our DFT code has no PAW file of Eu, Gd or Yb with 4f in the core, so VASP calculated these cells. The undoped ones are our DFT code's.", "check_against_measurements": "This method missed its check: for six elements, differences between mean shifts were 0.32 V off, where 0.25 was allowed and predicting no change gives 0.44. That supports a large change's direction, and not its size. The other quantities are unchecked. Measured with Gd alone, in other stacks: about −0.35 V from a cap of unknown dose, though +0.11 V without the gate's silicon overlayer (Caraveo-Frescas et al., Applied Physics Letters, 2012). Measured with Sc alone, in other stacks: −0.05 V for a whole film of its oxide, with fixed charge taken out (Adachi et al., ECS Transactions 11(4), 157, 2007).", "limits": "There is no silicon channel, gate metal or fixed charge, and the layer was put at the interface by hand. The potentials have no explicit long-range electrostatics. PET-MAD's energies favour large dipoles more than r²SCAN's do, so it probably exaggerates differences between layers. The slab's free faces can set its gap. The melt's height is fixed by an assumed volume for each oxide, which the added thickness mostly repeats.", "note": "This is one small glass. Its step scatters from glass to glass by 0.6 to 1.2 V, depending on the layer, so only the mean of many is a prediction. A state's shares are of its weight inside VASP's PAW spheres, and another division would give other shares.", "zero_of_the_shifts": "The blank only adds HfO₂ to HfO₂, which should shift nothing, yet its vacuum step lies 0.26 ± 0.05 V from that of the stack with no layer, for an unknown cause. So the zero of these shifts is unsure by about that much, and those from the blank were mostly more negative than the measured ones.", "threshold_shift_of_all_cells_V": {"mean": -0.302, "standard_error": 0.073, "cells": 128, "mean_from_the_stack_with_no_layer": -0.037}, "r2SCAN": {"vacuum_step_hafnia_less_silica_eV": -0.954, "slab_gap_eV": 4.449, "highest_filled_state_shares": {"Si": 0.0, "O": 0.94, "Hf": 0.05, "Gd": 0.0, "Sc": 0.01}, "lowest_empty_state_shares": {"Si": 0.02, "O": 0.1, "Hf": 0.09, "Gd": 0.01, "Sc": 0.78}, "threshold_shift_V": -0.45, "largest_force_left_eV_per_angstrom": 0.172, "dopants": {"Gd": {"effective_coordination_number": 5.67, "oxygen_bond_angstrom": 2.32, "share_of_its_oxygens_on_Si": 0.31, "share_of_its_oxygens_on_Hf": 0.69}, "Sc": {"effective_coordination_number": 4.81, "oxygen_bond_angstrom": 2.079, "share_of_its_oxygens_on_Si": 0.48, "share_of_its_oxygens_on_Hf": 0.64}}, "Si_O_Si_bridges": 41, "oxygens_on_one_Si": 14, "O_O_bonds": 0}, "structure_from_the_learned_potentials": {"cell_angstrom": [10.5, 10.5, 29.0], "elements": "Si O Si O O Si Si O Si O O O O Si O Si O O O O Si O Si O O Si Si Si O O O O Si O O Si O O O Si O O O Si O Si O O O O O O O Si Si O O O O O O O Si Si Si O Si O O Si O O O Hf O O O Hf Hf O Hf O O O O O O O O O O Hf O O O Hf O O O Hf O O O O O Hf O O O Hf O Hf O Hf Hf O Hf O O O O O Hf Hf O Hf Hf O O O Hf O Hf Hf O O Hf O O O Hf O Hf Hf Gd O O O O O Sc Sc O Sc O O Sc Gd O O O Sc Sc O", "tags": "00001100011011111111101000011110101011010100110101001100111000000000110012211121221212212221111111212211222122122122121112221111221221122122211111111111111111111111", "positions_angstrom": [[4.75, 7.036, 8.76], [2.42, 5.132, 6.014], [0.911, 1.338, 6.279], [9.968, 1.146, 5.51], [8.077, 0.999, 12.254], [7.461, 5.764, 9.449], [4.015, 5.354, 6.392], [6.361, 6.863, 8.97], [9.177, 10.267, 5.943], [10.441, 8.438, 10.052], [4.172, 2.084, 11.651], [8.077, 5.046, 8.112], [3.651, 8.943, 17.166], [3.467, 1.099, 10.565], [6.871, 4.973, 10.743], [2.292, 7.781, 13.709], [3.085, 4.245, 10.547], [9.332, 5.959, 17.527], [4.397, 0.885, 9.277], [2.344, 8.46, 9.42], [1.876, 3.502, 9.713], [4.184, 5.686, 8.0], [3.187, 8.505, 10.796], [8.884, 2.545, 8.224], [4.571, 6.675, 5.603], [6.017, 2.934, 6.366], [1.333, 4.062, 6.607], [8.097, 0.376, 10.772], [10.384, 4.287, 14.642], [7.597, 3.64, 12.997], [3.306, 10.091, 11.181], [9.097, 10.41, 7.583], [3.749, 3.638, 11.963], [2.568, 8.235, 5.623], [5.05, 4.476, 12.469], [8.727, 3.839, 7.251], [9.375, 6.799, 14.789], [6.924, 1.116, 9.935], [7.56, 3.459, 6.162], [10.414, 5.622, 10.354], [10.188, 4.301, 6.614], [10.015, 1.8, 13.828], [1.618, 2.688, 5.773], [0.97, 7.788, 8.975], [0.883, 6.187, 9.186], [8.847, 0.661, 13.638], [4.386, 8.223, 7.699], [2.109, 1.913, 10.081], [6.209, 0.022, 7.618], [9.511, 0.788, 10.02], [0.701, 8.116, 7.441], [10.209, 9.089, 5.422], [0.419, 4.044, 10.402], [7.818, 6.226, 14.833], [6.171, 10.5, 5.988], [0.667, 1.459, 7.878], [8.893, 6.282, 10.11], [3.564, 8.158, 14.646], [4.402, 7.538, 10.28], [5.818, 1.536, 5.527], [7.659, 10.104, 5.413], [1.819, 3.884, 8.129], [4.148, 8.184, 6.077], [5.887, 1.155, 8.728], [1.2, 8.951, 6.137], [4.926, 4.071, 5.974], [9.696, 1.158, 8.469], [5.078, 9.391, 5.487], [0.077, 6.189, 11.856], [6.665, 4.768, 12.376], [1.77, 10.483, 6.148], [5.759, 2.565, 7.937], [3.907, 6.145, 17.708], [4.289, 2.495, 23.163], [0.289, 9.498, 21.575], [6.717, 4.202, 19.793], [6.789, 7.714, 19.905], [5.472, 9.514, 19.487], [6.955, 7.744, 22.06], [9.16, 9.544, 13.544], [4.292, 5.993, 23.162], [3.146, 0.745, 23.585], [1.893, 4.374, 16.291], [5.588, 7.743, 23.532], [1.394, 4.236, 19.907], [0.291, 5.997, 21.574], [5.539, 9.497, 21.576], [4.154, 7.822, 19.668], [0.336, 4.244, 23.529], [8.065, 2.494, 21.771], [8.067, 5.995, 21.769], [2.712, 4.229, 18.21], [6.648, 5.937, 17.909], [1.518, 9.586, 18.133], [4.24, 0.572, 19.376], [5.304, 5.992, 19.466], [4.173, 4.381, 19.69], [1.354, 0.81, 19.994], [8.395, 4.245, 23.582], [10.423, 6.005, 19.457], [5.536, 2.496, 21.576], [3.147, 7.746, 23.584], [1.342, 2.509, 17.979], [1.325, 7.743, 19.992], [0.286, 2.494, 21.572], [9.541, 2.494, 23.159], [3.145, 4.245, 23.587], [8.778, 9.232, 17.011], [5.587, 4.244, 23.532], [9.543, 9.494, 23.163], [6.67, 0.683, 19.945], [9.54, 5.994, 23.16], [0.339, 0.746, 23.532], [7.906, 4.228, 17.853], [1.704, 4.245, 22.059], [2.817, 9.496, 21.772], [9.925, 8.887, 15.354], [5.539, 5.994, 21.575], [0.935, 7.815, 16.329], [9.362, 4.151, 19.331], [7.95, 1.059, 14.987], [8.397, 0.747, 23.587], [4.291, 9.495, 23.161], [6.954, 0.745, 22.061], [1.367, 6.026, 18.09], [0.068, 9.618, 19.466], [0.513, 5.837, 16.044], [9.265, 2.794, 16.754], [2.814, 2.496, 21.774], [2.818, 5.994, 21.772], [5.479, 2.425, 19.361], [5.587, 0.746, 23.534], [1.704, 0.744, 22.057], [2.587, 7.74, 18.389], [3.972, 2.65, 17.967], [8.066, 9.495, 21.779], [1.706, 7.745, 22.058], [2.665, 0.966, 16.114], [8.397, 7.742, 23.586], [0.338, 7.746, 23.531], [6.953, 4.245, 22.058], [7.71, 4.787, 15.636], [7.83, 7.689, 17.976], [0.067, 2.463, 19.493], [0.958, 2.296, 15.655], [2.613, 7.752, 12.11], [1.68, 6.326, 14.188], [7.944, 9.281, 10.89], [6.207, 8.894, 17.71], [6.92, 2.422, 17.838], [8.579, 3.177, 14.634], [9.33, 8.137, 11.547], [7.092, 7.372, 15.711], [0.971, 4.817, 13.084], [9.482, 0.79, 18.91], [1.23, 8.962, 14.045], [2.73, 0.954, 18.155], [4.98, 7.541, 16.227], [0.157, 0.136, 15.896], [2.548, 3.679, 13.037], [7.106, 6.11, 13.32], [2.206, 9.607, 15.855], [8.401, 0.976, 17.059], [9.403, 7.856, 19.338]]}, "structure_after_r2SCAN": {"cell_angstrom": [10.5, 10.5, 29.0], "elements": "Si O Si O O Si Si O Si O O O O Si O Si O O O O Si O Si O O Si Si Si O O O O Si O O Si O O O Si O O O Si O Si O O O O O O O Si Si O O O O O O O Si Si Si O Si O O Si O O O Hf O O O Hf Hf O Hf O O O O O O O O O O Hf O O O Hf O O O Hf O O O O O Hf O O O Hf O Hf O Hf Hf O Hf O O O O O Hf Hf O Hf Hf O O O Hf O Hf Hf O O Hf O O O Hf O Hf Hf Gd O O O O O Sc Sc O Sc O O Sc Gd O O O Sc Sc O", "tags": "00001100011011111111101000011110101011010100110101001100111000000000110012211121221212212221111111212211222122122122121112221111221221122122211111111111111111111111", "positions_angstrom": [[4.75, 7.036, 8.76], [2.42, 5.132, 6.014], [0.911, 1.338, 6.279], [9.968, 1.146, 5.51], [7.96, 0.893, 12.22], [7.431, 5.748, 9.432], [4.015, 5.354, 6.392], [6.361, 6.863, 8.97], [9.177, 10.267, 5.943], [10.504, 8.413, 10.101], [4.189, 2.025, 11.606], [8.077, 5.046, 8.112], [3.746, 8.9, 16.833], [3.447, 1.058, 10.528], [6.789, 4.9, 10.662], [2.257, 7.553, 13.431], [3.015, 4.23, 10.63], [9.271, 5.968, 17.207], [4.387, 0.855, 9.25], [2.38, 8.446, 9.308], [1.86, 3.492, 9.71], [4.184, 5.686, 8.0], [3.182, 8.489, 10.7], [8.884, 2.545, 8.224], [4.571, 6.675, 5.603], [6.017, 2.934, 6.366], [1.333, 4.062, 6.607], [8.082, 0.303, 10.73], [10.335, 4.186, 14.401], [7.536, 3.568, 12.892], [3.245, 10.058, 11.153], [9.097, 10.41, 7.583], [3.714, 3.537, 11.999], [2.568, 8.235, 5.623], [4.986, 4.433, 12.48], [8.727, 3.839, 7.251], [9.484, 6.728, 14.471], [6.926, 1.085, 9.915], [7.56, 3.459, 6.162], [10.365, 5.644, 10.298], [10.188, 4.301, 6.614], [9.966, 1.725, 13.618], [1.618, 2.688, 5.773], [0.97, 7.788, 8.975], [0.848, 6.176, 9.133], [8.815, 0.562, 13.545], [4.386, 8.223, 7.699], [2.1, 1.905, 10.062], [6.209, 0.022, 7.618], [9.504, 0.774, 10.019], [0.701, 8.116, 7.441], [10.209, 9.089, 5.422], [0.407, 4.054, 10.411], [7.916, 6.227, 14.594], [6.171, 10.5, 5.988], [0.667, 1.459, 7.878], [8.846, 6.264, 10.102], [3.566, 7.979, 14.301], [4.461, 7.597, 10.255], [5.818, 1.536, 5.527], [7.659, 10.104, 5.413], [1.819, 3.884, 8.129], [4.148, 8.184, 6.077], [5.887, 1.155, 8.728], [1.2, 8.951, 6.137], [4.926, 4.071, 5.974], [9.696, 1.158, 8.469], [5.078, 9.391, 5.487], [0.044, 6.18, 11.8], [6.61, 4.708, 12.291], [1.77, 10.483, 6.148], [5.759, 2.565, 7.937], [3.854, 6.075, 17.291], [4.195, 2.436, 22.692], [0.195, 9.44, 21.103], [6.639, 4.206, 19.373], [6.677, 7.684, 19.468], [5.355, 9.461, 19.019], [6.861, 7.686, 21.589], [9.158, 9.455, 13.429], [4.198, 5.935, 22.69], [3.052, 0.687, 23.113], [1.953, 4.297, 15.889], [5.494, 7.685, 23.061], [1.342, 4.124, 19.467], [0.197, 5.938, 21.103], [5.446, 9.439, 21.105], [4.091, 7.759, 19.213], [0.242, 4.186, 23.058], [7.971, 2.436, 21.3], [7.974, 5.937, 21.298], [2.657, 4.147, 17.811], [6.559, 5.989, 17.498], [1.511, 9.514, 17.72], [4.152, 0.543, 19.03], [5.207, 5.953, 19.036], [4.115, 4.311, 19.265], [1.254, 0.759, 19.519], [8.302, 4.187, 23.111], [10.364, 5.945, 19.062], [5.443, 2.438, 21.104], [3.054, 7.688, 23.112], [1.272, 2.427, 17.489], [1.278, 7.665, 19.514], [0.192, 2.436, 21.1], [9.447, 2.436, 22.688], [3.051, 4.187, 23.116], [9.13, 9.163, 16.997], [5.493, 4.186, 23.06], [9.45, 9.436, 22.691], [6.603, 0.637, 19.43], [9.446, 5.936, 22.688], [0.245, 0.688, 23.06], [7.831, 4.237, 17.555], [1.61, 4.187, 21.587], [2.724, 9.438, 21.301], [10.038, 8.804, 15.187], [5.446, 5.936, 21.104], [1.099, 7.686, 16.017], [9.298, 4.132, 18.994], [7.97, 0.912, 14.917], [8.304, 0.689, 23.115], [4.197, 9.437, 22.69], [6.86, 0.687, 21.59], [1.321, 5.891, 17.698], [-0.045, 9.541, 18.944], [0.571, 5.723, 15.706], [9.064, 2.754, 16.633], [2.721, 2.438, 21.302], [2.724, 5.936, 21.301], [5.324, 2.392, 18.96], [5.494, 0.688, 23.062], [1.61, 0.686, 21.586], [2.505, 7.659, 17.912], [3.872, 2.564, 17.571], [7.972, 9.437, 21.307], [1.612, 7.687, 21.587], [2.858, 0.873, 15.689], [8.303, 7.684, 23.115], [0.244, 7.688, 23.059], [6.859, 4.187, 21.587], [7.72, 4.8, 15.387], [7.842, 7.669, 17.698], [-0.003, 2.42, 19.019], [1.198, 2.198, 15.145], [2.556, 7.558, 11.849], [1.706, 6.089, 13.899], [7.98, 9.206, 10.825], [6.372, 9.05, 17.31], [6.691, 2.489, 17.441], [8.555, 3.082, 14.524], [9.379, 8.136, 11.635], [7.298, 7.461, 15.451], [0.881, 4.606, 12.794], [9.364, 0.769, 18.615], [1.165, 8.712, 13.694], [2.654, 0.858, 17.774], [5.079, 7.471, 15.884], [0.426, -0.012, 15.435], [2.471, 3.406, 13.042], [7.1, 6.09, 13.138], [2.355, 9.538, 15.39], [8.042, 0.975, 17.026], [9.324, 7.739, 19.122]]}, "run_times": ["melt and quench of 2 cells with the learned potential PET-MAD, 64 runs (164 atoms): 2,049 to 6,253 s each on 4 vCPUs (AMD EPYC, Intel Xeon).", "r²SCAN relaxation in VASP, 128 runs (164 atoms): 1,185 to 4,456 s each on 16 vCPUs (AMD EPYC, Intel Xeon).", "HSE06 single point in VASP, 4 runs (164 atoms): 1,251 to 1,996 s each on 16 vCPUs (AMD EPYC, Intel Xeon)."]}